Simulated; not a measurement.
{"formula": "Sr3Pd4Ge2", "space_group": "C2/m", "property": "optical response and colour of a metal", "method": {"name": "r²SCAN", "program": "dft", "known_error": "In our tests on 21 metals, its reflectance near 633 nm missed the measured one by 4 percentage points in the median, but by 19 to 28 in copper, TiN and AuAl₂, and in an earlier test by 38 in VN."}, "notes": ["The spectrum is that of independent particles, without local fields or spin–orbit coupling. The free electrons' damping isn't calculated, but taken as 0.1 eV. The transitions between bands are smeared by 0.1 eV, and their lifetimes, which would smooth peaks and dips, are left out.", "A reflectance is a flat surface's at normal incidence, and the colour is that of its mirror reflection in daylight. They and ε are means over polarisations. The film is free-standing and has that mean ε, and the sunlight is AM1.5G. The sphere is far smaller than the wavelength, and a value for a range is a mean over photon energy.", "The lowest plasmon is taken as the first energy at which ε₁ rises through zero with an ε₂ under 2, or under 5 if that zero is sharp. The strongest peak of energy loss can lie far higher. Over 8 eV ε₁ often grazes zero, so the plasmon can be many eV wide, and another zero could have counted. Its energy hasn't been tested against measurement."], "values": {"unscreened_plasma_energy_of_free_electrons_eV": 3.22, "least_unscreened_plasma_energy_over_polarisations_eV": 1.75, "polarisation_of_plasmon_and_onset": "in the direction in which the crystal conducts best", "lowest_plasmon_eV": 10.91, "interband_onset_eV": null, "reflectance_percent": {"450 nm": 43, "550 nm": 49, "633 nm": 51, "650 nm": 51}, "permittivity_at_633_nm": {"ε1": 0.09, "ε2": 11}, "interband_ε2": {"0.5 eV": 48, "0.75 eV": 30, "1 eV": 20, "1.25 eV": 17, "1.5 eV": 14, "2 eV": 11, "3 eV": 7.5, "5 eV": 4.8}, "colour_CIELAB": {"L*": 75, "a*": 0, "b*": 6, "C*": 6}, "sunlight_absorbed_by_an_opaque_piece_percent": 47, "daylight_through_a_10_nm_film_percent": 39, "width_of_hyperbolic_range_eV": 0.0, "absorption_of_a_small_sphere_in_water_um2_per_um3": {"400 to 700 nm": 26, "700 to 1350 nm": 7.0}, "mean_interband_ε2_from_800_to_2500_nm": 24}, "structure": {"cell": {"a": 11.546, "b": 4.377, "c": 9.053, "beta": 111.33}, "sites": [["Sr", "2a", 0, 0, 0], ["Sr", "4i", 0.3757, 0, 0.3051], ["Pd", "4i", 0.1642, 0, 0.4352], ["Pd", "4i", 0.2797, 0, 0.9282], ["Ge", "4i", 0.3468, 0, 0.697]], "relaxed_in": "r²SCAN", "starting_structure": "a calculated one from the Alexandria database"}, "ground_state": {"method": "r²SCAN", "program": "dft", "energy_above_hull_meV_per_atom": 41, "magnetic_order": "none"}, "notes_on_the_results": {"notes": ["The free electrons' plasma energy is 3.22 eV (4.1 along b, 3.4 at 8° from c and 1.8 nearly perpendicular to the bc plane). The plasmon is given for light polarised in the direction in which the crystal conducts best. That polarisation's ε₁ first rises through zero at 5.70 eV, but with an ε₂ of 3.1 that is too damped to count as a plasmon. With such a loss a zero counts only if its width is under a fifth of its energy, and this one's width is 2.61 eV. The lowest zero that is sharp, or has little loss, is the plasmon at 10.91 eV.", "For light polarised in the direction in which the crystal conducts best, the ε₂ of the transitions between bands is already over 1 at 0.3 eV, the lowest energy that is looked at, so no onset is given. A clear window, in which it stays under 1 just above the plasmon, is looked for only where the plasmon lies under 5 eV.", "At 633 nm, by axis, ε is −5.7 + 12i at 3° from c, −4.8 + 10i along b and 11 + 12i nearly perpendicular to the bc plane. Depending on the polarisation, the reflectance runs from 41 to 57%, a contrast of 16 points.", "The absorption of a small sphere of it in water has no strong, clear peak between 0.5 and 5 eV, but rises to 80 μm² per μm³ by 5 eV. The sphere's plasmon needs ε₁ near −3.5 and a small ε₂.", "From 0.39 eV to 4.83 eV, ε₁ is negative for one polarisation and positive for another, and that is the widest of several such stretches. But to count as hyperbolic it has to be larger in size than ε₂ in both, and no such range is 0.05 eV wide. Within that stretch it comes nearest at 1.15 eV, where ε is −13 + 19i along b and 6.8 + 11i nearly perpendicular to the bc plane."]}, "run_times": {"this_property": ["r²SCAN single point with independent-particle optics (9 atoms, 288 k-points, 144-point k-mesh for the optics, 161 bands, k·p interpolation between the k-points): 2.2 min on 4 vCPUs (AMD EPYC)."]}}